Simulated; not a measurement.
{"formula": "BiCdSe2I", "space_group": "C2/m", "property": "lattice thermal conductivity", "of": {"temperature_K": 300}, "method": {"name": "the phonons' Boltzmann equation with three-phonon, four-phonon and isotope scattering, and wave-like tunnelling between branches, on forces from r²SCAN+rVV10", "program": "The DFT code, phono3py 4.13 and FourPhonon 1.3, with our own scripts for the force constants", "known_error": "In our test of r²SCAN near 300 K on 7 crystals with such strongly damped phonons, it was typically a factor of 1.4 from the measured value, and mostly too low."}, "notes": ["The crystal is taken as perfectly ordered, and any mixing of its elements on one kind of site, as in a solid solution, would usually lower the conductivity, and greatly if their masses differ widely.", "The conductivity is a mean over directions, for the perfect lattice as it is at 0 K, whether or not that survives to this temperature.", "The force constants were fitted to the forces in 142 randomly displaced supercells, with Born charges found by perturbation theory with r²SCAN.", "The strongest bonds set the cubic forces' share, which says little of a loosely held atom.", "The carriers' medians are weighted by the heat that each mode carries, and that of the free path needn't be the product of the other two. These medians follow whichever modes still carry the heat, so more scattering can raise them.", "Branches are counted from the lowest at each wavevector.", "The phonons' mesh has 1,050 wavevectors, and a listed mode's share of the heat is that of all its equivalent wavevectors together. The modes nearest Γ also stand for the longer waves that the mesh misses, so their shares, and those of the lowest frequencies, depend on the mesh.", "Tunnelling between branches is in the conductivity, and is left out of the shares of the heat and of the medians.", "An element's sites are numbered in the order in which the structure lists them.", "Wavevectors q are in the reciprocal axes of the conventional cell.", "The vibrations are calculated without spin–orbit coupling, which can shift them with such heavy atoms.", "The remaining notes are on the crystal's structure and ground state.", "Without spin–orbit coupling, the gap in r²SCAN+rVV10 of a compound of Pb, Bi or Po can be far wider than the real one, as it is in PbTe and Bi₂Te₃.", "With spin–orbit coupling a gap in r²SCAN+rVV10 is usually too narrow, so it needn't be nearer the real one than the gap without."], "caution": "Some of these results are doubtful; see the notes after them.", "values": {"conductivity_W_per_m_K": 0.68, "conductivity_by_axis_W_per_m_K": {"a": 0.57, "b": 0.95, "c": 0.52}, "principal_conductivities_W_per_m_K": [0.49, 0.6, 0.95], "isotopically_pure_conductivity_W_per_m_K": 0.68, "conductivity_in_100_nm_grains_W_per_m_K": 0.58, "conductivity_by_axis_within_one_100_nm_grain_W_per_m_K": {"a": 0.48, "b": 0.84, "c": 0.43}, "frequency_below_which_heat_is_carried_in_100_nm_grains_cm-1": {"50%": 32, "90%": 102}, "percent_of_heat_by_the_lowest_three_branches_in_100_nm_grains": 55, "lattice_thermal_diffusivity_mm2_per_s": 0.49, "isochoric_heat_capacity_MJ_per_m3_K": 1.39, "heat_carriers": {"median_free_path_nm": 8.9, "median_speed_km_per_s": 1.4, "median_lifetime_ps": 6.7, "percent_of_heat_capacity_that_carries_half_the_heat": 1.1}, "frequency_below_which_heat_is_carried_cm-1": {"50%": 26, "90%": 87}, "percent_of_heat_by_frequency_cm-1": {"0 to 20": 36, "20 to 40": 31, "40 to 60": 13, "60 to 80": 8, "80 to 100": 3, "100 to 120": 3, "120 to 140": 2, "over 140": 4}, "percent_of_heat_by_branch": {"1": 25, "2": 19, "3": 19, "4": 3, "5": 3, "6": 4, "7 to 30": 27}, "modes_that_carry_the_most_heat": [{"branch": 3, "at": "q = (0, 1/15, 0)", "equivalent_wavevectors": 2, "frequency_cm-1": 17, "speed_km_per_s": 3.2, "lifetime_ps": 27, "percent_of_heat": 3.1}, {"branch": 1, "at": "q = (0, 0, 1/7)", "equivalent_wavevectors": 2, "frequency_cm-1": 7, "speed_km_per_s": 1.4, "lifetime_ps": 140, "percent_of_heat": 2.6}, {"branch": 3, "at": "q = (1/5, 0, 0)", "equivalent_wavevectors": 2, "frequency_cm-1": 13, "speed_km_per_s": 2.7, "lifetime_ps": 36, "percent_of_heat": 2.6}, {"branch": 3, "at": "q = (0, 1/15, 1/7)", "equivalent_wavevectors": 4, "frequency_cm-1": 21, "speed_km_per_s": 2.8, "lifetime_ps": 18, "percent_of_heat": 2.5}, {"branch": 1, "at": "q = (1/5, 1/15, 0)", "equivalent_wavevectors": 4, "frequency_cm-1": 11, "speed_km_per_s": 1.5, "lifetime_ps": 61, "percent_of_heat": 2.4}, {"branch": 1, "at": "q = (1/5, 0, 0)", "equivalent_wavevectors": 2, "frequency_cm-1": 8, "speed_km_per_s": 1.8, "lifetime_ps": 59, "percent_of_heat": 1.8}, {"branch": 3, "at": "q = (0, 0, 1/7)", "equivalent_wavevectors": 2, "frequency_cm-1": 13, "speed_km_per_s": 2.6, "lifetime_ps": 24, "percent_of_heat": 1.6}, {"branch": 2, "at": "q = (1/5, 1/15, 0)", "equivalent_wavevectors": 4, "frequency_cm-1": 11, "speed_km_per_s": 1.5, "lifetime_ps": 38, "percent_of_heat": 1.5}], "heat_capacity_weighted_anharmonic_linewidth_percent_of_frequency": 6.4, "cubic_forces_at_classical_thermal_displacements_percent_of_harmonic": 21, "four_phonon_percent_of_heat_carrying_phonons_scattering": 12, "tunnelling_percent_of_conductivity": 25}, "structure": {"cell": {"a": 13.636, "b": 4.193, "c": 10.19, "beta": 91.44}, "sites": [["Bi", "4i", 0.2846, 0, 0.1874], ["Cd", "2a", 0, 0, 0], ["Cd", "2c", 0, 0, 0.5], ["Se", "4i", 0.0795, 0, 0.7582], ["Se", "4i", 0.3578, 0, 0.9419], ["I", "4i", 0.3602, 0, 0.5754]], "relaxed_in": "r²SCAN+rVV10", "starting_structure": "a calculated one from the Materials Project"}, "ground_state": {"method": "r²SCAN+rVV10", "program": "dft", "energy_above_hull_meV_per_atom": 3, "magnetic_order": "none"}, "notes_on_the_results": {"notes": ["The direction of the lowest principal value lies 30° from c.", "The conductivity would be 11% higher without four-phonon scattering, and unchanged in the relaxation-time approximation.", "Our own correction for the longest sound waves, which phono3py's mesh samples poorly, gives 9% of the conductivity.", "The grains' walls are taken to scatter every phonon. The conductivity in grains includes 0.17 W/(m K) of tunnelling, which was calculated again with the walls' scattering added to the modes' widths. The values by axis within one grain include tunnelling.", "Tunnelling isn't calculated again for the mean values without four-phonon scattering and with one isotope of each element, but is held at 0.17 W/(m K).", "By the fitted force constants, the lowest optical mode at Γ is 31 cm⁻¹, moving the atoms mostly along b, with 41% of its kinetic energy on I, 32% on Cd (26% on Cd2) and 25% on Bi; and the lowest mode of the waves that double the cell, at q = (0, 0, 1/2), is 17 cm⁻¹, moving the atoms mostly along b, with 58% of its kinetic energy on Bi, 27% on Se (14% on Se2 and 14% on Se1) and 14% on Cd (14% on Cd1). Under 40 cm⁻¹ the fit can be off by tens of cm⁻¹, and can hide a weak instability. A mode can be low because its atoms are heavy, so these shares needn't show which atom is held most loosely.", "At 300 K its phonons are strongly damped. Heat then also shifts their frequencies, which is left out, and can change the value by a third or more.", "A separate calculation of its harmonic spectrum, by frozen waves, found no imaginary mode at its own wavevectors."]}, "run_times": {"this_property": ["Drawing of randomly displaced supercells: 1 s on 4 vCPUs (AMD EPYC).", "r²SCAN+rVV10 single point, 146 runs: from 8 s (30 atoms, 2×2×2 k-mesh) to 62 s (50 atoms, 24 k-points) on 16 vCPUs (AMD EPYC), summing to 43 min.", "r²SCAN DFPT permittivity and Born charges with their ground state (10 atoms, 60 k-points, further k-points of its own for the field's response): 86 s on 16 vCPUs (AMD EPYC).", "phono3py and FourPhonon, phonon Boltzmann transport with three-phonon scattering and randomly sampled four-phonon processes, after a fit of force constants to given forces (10 atoms, 1,050 three-phonon q-points): 5.6 min on 16 vCPUs (Intel Xeon).", "Together these used 13 vCPU-hours."]}}